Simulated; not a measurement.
{"formula": "RbLuO2", "space_group": "R-3m", "property": "point defect", "of": {"defect": "interstitial Rb"}, "method": {"name": "r²SCAN supercell at one k-point, searched from several starting structures in PBEsol, relaxed in VASP, given its energies by single points in our DFT code, corrected for its size, and set against HSE06's band edges", "program": "VASP 6.6.1 for the supercells' structures, with our DFT code for their energies, our DFT code for the band edges and the permittivity, and pydefect 0.10.1 for the correction", "known_error": "This sort of defect wasn't checked systematically, but donors' levels deeper than 0.1 eV were 0.4 eV from measured ones on average, and anion vacancies' 0.6 eV; formation energies were 0.5 eV off for Schottky and Frenkel pairs, nearly all in halides, and a like calculation of neutral oxygen vacancies was 0.8 eV off. All those tests but the oxygen vacancies' had VASP's energies for the supercells, and not our DFT code's. The cells weren't relaxed again in our DFT code, which would usually change the energies only slightly."}, "notes": ["Charges from +1 to −1 were calculated, in a supercell of 48 atoms whose images lie 9.6 Å apart. There, at one mean-value k-point, away from Γ, VASP relaxed six defect structures with PBEsol, and then, with r²SCAN, the best at each charge that the defect held. A relaxation stops, often at its first step in the second functional, once it is predicted to gain under 4 meV more in the first or 8 meV in the second, and that gain is counted. One that runs out of steps may have up to 50 meV left. The size correction (after Kumagai and Oba) uses a static permittivity of 9.8 to 16.7 by axis.", "O₂ is taken as no richer than at 1000 K and 1 bar, and all else is at 0 K.", "Only its likeliest places were calculated, so a lower one may have been missed. Only the nearest neighbours are listed, so longer bonds may be left out. HSE06 often makes so wide a gap too narrow, by a few tenths of an eV or, in the widest, by over 2 eV, so levels may lie further from one edge or both than is given, and one just inside the true gap may be missed. The edges' error also passes into the formation energies of charged states, and of those with a shallow or localised carrier.", "The remaining notes are on the crystal's structure and ground state.", "The gap in r²SCAN is typically 20 to 30% too narrow, by our tests."], "caution": "Some of these results are doubtful; see the notes after them.", "values": {"host_band_gap_eV": 5.02, "stable_charges": [1, 0], "transition_levels": [{"charges": "+1/0", "above_valence_band_eV": 4.98, "below_conduction_band_eV": 0.04, "kind": "shallow donor"}], "formation_energy_with_fermi_level_at_valence_band_top_eV": {"+1": 1.86, "0": 6.84}, "formation_energy_with_fermi_level_in_mid_gap_eV": 4.37, "growth_for_these_energies": {"favours_the_defect": "most", "chemical_potentials_from_elements_at_0_K_eV": {"Rb": 0.0}, "in_equilibrium_with": ["elemental Rb"]}, "opposite_growth": {"chemical_potentials_from_elements_at_0_K_eV": {"Rb": -1.58}, "in_equilibrium_with": ["O₂ gas at 1000 K and 1 bar", "solid Lu₂O₃ from the Materials Project"], "adds_to_formation_energy_eV": 1.58}}, "structure": {"cell": {"a": 3.4, "c": 19.464}, "sites": [["Rb", "3a", 0, 0, 0], ["Lu", "3b", 0, 0, 0.5], ["O", "6c", 0, 0, 0.2246]], "relaxed_in": "r²SCAN", "starting_structure": "a measured one from the Crystallography Open Database"}, "ground_state": {"method": "r²SCAN", "program": "our DFT code", "energy_above_hull_meV_per_atom": 0, "magnetic_order": "none"}, "notes_on_the_results": {"notes": ["Aligned by the mean electrostatic potential, HSE06's valence-band top lies 0.94 eV below r²SCAN's, and its conduction-band bottom 0.29 eV above r²SCAN's, whose gap is 3.78 eV with the supercell's settings. Unless it is said below, a deep level stays put while those edges move, so its depth changes by that edge's shift.", "The formation energies and levels are from single points in our DFT code with r²SCAN, at the same k-point, on the structures that VASP relaxed: the perfect cell's and the defect's at a charge of +1. The elements' energies are our DFT code's too, as the chemical potentials are. The structures, the spins, the orbitals that decide which states count and the band masses are VASP's. So are r²SCAN's own gap and band edges above.", "The level (+1/0) is shallow: no deeper state of its electron was found by a search that began in PBEsol, and a hydrogen-like model with a calculated band mass of 0.55 free-electron masses binds it by roughly 0.038 eV.", "At a charge of +1, it has 4 O at 2.53 to 2.66 Å, 3 Rb at 2.73 to 2.79 Å and 1 Lu at 2.93 Å, and one Rb atom has moved 0.9 Å away from it.", "Another form of this crystal is 2 meV per atom lower, so this one may be unstable to a distortion that this supercell can't hold."]}, "run_times": {"this_property": ["Our DFT code, r²SCAN single point (4 atoms, 196 k-points): 6 s on 4 vCPUs (Intel Xeon).", "Our DFT code, HSE06 single point with band energies (4 atoms, 100 k-points, bands at 1 k-point): 11 s on 16 vCPUs (Intel Xeon).", "Our DFT code, r²SCAN single point with band energies (4 atoms, 432 k-points, bands at 4 k-points): 5 s on 4 vCPUs (Intel Xeon).", "Our DFT code, r²SCAN DFPT Γ-point phonons, permittivity and Born charges with their ground state (4 atoms, 196 k-points, further k-points of its own for the field's response): 21 s on 4 vCPUs (AMD EPYC).", "pydefect, finite-size charge corrections, 6 runs: 2 s each on 4 vCPUs, summing to 12 s.", "Our DFT code, r²SCAN single point, 2 runs (1 k-point): 14 s (48 atoms) and 35 s (49 atoms, charged cell) on 4 vCPUs (Intel Xeon).", "Its runs, timed or not, include those on the perfect crystal, and any on an element, but not those behind its hull of competing phases."]}}